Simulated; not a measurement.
{"reaction": "Co(SiH3)(CO)4 → Co(SiH3)(CO)3 + CO", "what": "Loss of CO from tetracarbonyl(silyl)cobalt as a neutral molecule, in the gas", "ligands": {"SiH3": "silyl", "CO": "carbonyl"}, "about": "Each species is calculated as one uncharged molecule in vacuum, in its lowest form found, whatever its form in a real solid, liquid or vapour. Molecules are chosen to fill series, and some have never been made.", "series": ["Loss of CO from Co(CO)4Z as a neutral molecule, in the gas"], "method": {"program": "The DFT code, in Gaussian basis sets, with all electrons and scalar relativity (X2C).", "structures": "Shapes, conformers and spins were searched with the learned potential OrbMol-v2. The lowest few of each spin were then relaxed in PBE0-D3(BJ), which also gave the harmonic vibrations. That used x2c-TZVPPall on C and H, and the energies' basis on other atoms.", "energies": "Single points on those structures, each with a search for lower electronic states, in x2c-TZVPPall (quadruple zeta from K on) with added diffuse functions, and with no counterpoise correction. Open shells are unrestricted, and so is a singlet where that lowers it. Each species has the spin that is lowest in ωB97M-V, which is the main method. ωB97M(2) is a double hybrid. Its second-order term can fail badly for a partly filled d shell, above all in the first row.", "CCSD(T)": "On restricted Hartree–Fock orbitals, in x2c-TZVPPall, plus MP2's change on going to x2c-QZVPPall with added diffuse functions. Hf to Hg instead have cc-pwCVTZ-PP and cc-pwCVQZ-PP, with core potentials. The valence is correlated, with any shells just under it, and the rest is frozen. It isn't extrapolated to a complete basis.", "thermal_terms": "An ideal gas at 1 bar, of rigid rotors with PBE0-D3(BJ)'s unscaled harmonic vibrations. The entropy of modes under about 100 cm⁻¹ is damped by Grimme's formula. Only one conformer counts, so entropies and free energies of floppy molecules are rough. All the methods share these terms, and the spin–orbit shift.", "charges_and_bond_orders": "Intrinsic charges and spin populations come from the DFT code's own form of intrinsic atomic orbitals, and bond orders are Wiberg–Mayer indices in similar orbitals.", "spin_orbit_coupling": "Only degenerate radicals' first-order lowering is counted, from their PBE0 orbitals, or for a free atom from the DFT code's built-in PBE atom."}, "check_against_measurements": "On 25 measured binding enthalpies of neutral ligands (mostly CO on transition metals, and amines and ethers on group 13), ωB97M-V is off by a mean of 13 kJ/mol (12%), and misses the marks that were set beforehand. Its changes between like molecules are 52% off, and 23 of the 27 clear ones have the right sign. The other methods' mean errors are PBE0-D3(BJ) 14% (a miss), r²SCAN-D4 17% (a miss), ωB97M(2) 27% (a miss), CCSD(T) 9.9% on 18. CCSD(T)'s leaves out 2 cases with a free Cu atom or opposed spins, withheld by a rule made after this check showed that such values can be far off.", "check_of_the_search": "Of 139 random reactions that were searched again, with 2.5 times the effort and other random starts, 0 of 263 species and 2 of 32 saddles came out over 4 kJ/mol lower. The largest fall in a barrier was 41 kJ/mol (13%). The reaction enthalpies moved by a mean of 0.1 kJ/mol (0.04%). That leaves out 1 whose repeat hadn't ended.", "doubts": ["Some of these results are doubtful; see the notes after them."], "products_less_reactants": {"enthalpy_at_298_K_kJ_per_mol": {"ωB97M-V": 136.1, "PBE0-D3(BJ)": 156.0, "r²SCAN-D4": 168.5, "ωB97M(2)": 166.7, "CCSD(T)": 144.5}, "agreement": "The 5 values agree on its sign. They span 32 kJ/mol, or 24% of ωB97M-V's.", "its_parts_kJ_per_mol": {"ωB97M-V electronic energy": 145.6, "spin–orbit shift": 0.0, "PBE0-D3(BJ) zero-point energy": -11.5, "heating to 298 K": 2.0}, "PBE0-D3(BJ)_entropy_at_298_K_J_per_mol_K": 158, "ωB97M-V_Gibbs_energy_at_1_bar_kJ_per_mol": {"298 K": 89, "500 K": 56, "700 K": 24}, "D3(BJ)_dispersion's_part_of_PBE0's_value_kJ_per_mol": 10.1}, "the_broken_bond_in_PBE0-D3(BJ)": {"ligand": "CO", "distances_Å": {"Co–C": 1.773}, "bond_order": 0.69, "relaxed_force_constant_N_per_m": 292, "ligand's_intrinsic_charge_e": -0.09, "ligand's_Bader_charge_e": -0.09, "electronic_energy_to_part_the_unrelaxed_fragments_kJ_per_mol": 217, "their_relaxation_afterwards_kJ_per_mol": {"the rest": -52, "the ligand": -1}}, "ceilings_on_the_rate": {"method": "A rough ceiling, as no path was searched: the equilibrium constant, times the rate at which the two products would rejoin if every collision of hard spheres 5 Å across did so, and at most kT/h. A barrier to rejoining, a change of spin or the need to line up makes the real rate lower, perhaps by powers of ten. It's the forward rate alone, in the high-pressure limit, so a small molecule at a reactor's pressure can be far slower, and a surface far faster. The rates aren't checked against measurements, and an error of 10 kJ/mol changes one 8-fold at 300 °C. The methods share their entropies, whose error can be tenfold too, and isn't in the spread.", "200 °C": {"log10_of_the_rate_per_s": {"ωB97M-V": 3.2, "PBE0-D3(BJ)": 1.0, "r²SCAN-D4": -0.4, "ωB97M(2)": -0.2, "CCSD(T)": 2.3}, "spread_across_methods_in_powers_of_ten": 3.6, "in_ωB97M-V": {"set_by": "the products' parting", "ΔH_kJ_per_mol": 135, "log10_of_the_prefactor_of_exp(−ΔH/RT)_per_s": 18.1}}, "300 °C": {"log10_of_the_rate_per_s": {"ωB97M-V": 5.8, "PBE0-D3(BJ)": 4.0, "r²SCAN-D4": 2.9, "ωB97M(2)": 3.0, "CCSD(T)": 5.1}, "spread_across_methods_in_powers_of_ten": 3.0, "in_ωB97M-V": {"set_by": "the products' parting", "ΔH_kJ_per_mol": 134, "log10_of_the_prefactor_of_exp(−ΔH/RT)_per_s": 18.1}}, "400 °C": {"log10_of_the_rate_per_s": {"ωB97M-V": 7.6, "PBE0-D3(BJ)": 6.1, "r²SCAN-D4": 5.1, "ωB97M(2)": 5.3, "CCSD(T)": 7.0}, "spread_across_methods_in_powers_of_ten": 2.5, "in_ωB97M-V": {"set_by": "the products' parting", "ΔH_kJ_per_mol": 133, "log10_of_the_prefactor_of_exp(−ΔH/RT)_per_s": 18.0}}}, "species": [{"species": "Co(SiH3)(CO)4", "name": "tetracarbonyl(silyl)cobalt", "formula": "C4H3CoO4Si", "spin": "singlet", "spins_tried": ["singlet", "triplet"], "starts_relaxed": {"by the learned potential": 22, "by DFT, until clearly higher": 5}, "in_PBE0-D3(BJ)": {"bonds_to_the_centre": [{"ligand": "SiH3", "count": 1, "distances_Å": {"Co–Si": 2.325}, "bond_order": 0.5, "relaxed_force_constant_N_per_m": 141, "ligand's_intrinsic_charge_e": -0.04}, {"ligand": "CO", "count": 4, "distances_Å": {"Co–C": 1.769}, "bond_order": 0.68, "relaxed_force_constant_N_per_m": 280, "ligand's_intrinsic_charge_e": -0.15}], "angles_degrees": {"C–Co–C": [98, 118], "C–Co–Si": [82, 180]}, "centre's_charge_e": {"intrinsic": 0.58, "Bader": 0.28}, "dipole_moment_D": 0.4, "highest_filled_level_eV": -7.75, "orbital_gap_eV": 6.48, "zero_point_energy_kJ_per_mol": 157.3, "entropy_at_298_K_J_per_mol_K": 446, "strongest_harmonic_infrared_bands_[cm⁻¹,km/mol]": [[904, 335], [2119, 2148], [2142, 435], [2191, 418], [2219, 247]], "atoms_Å": "Co 0.000 0.000 0.000; Si 0.434 1.226 1.927; H 1.571 2.159 1.711; H 0.781 0.328 3.058; H -0.753 2.028 2.320; C -0.268 1.610 -0.682; O -0.440 2.644 -1.123; C -1.267 -0.702 1.015; O -2.083 -1.153 1.667; C 1.668 -0.532 0.249; O 2.742 -0.872 0.408; C -0.328 -0.935 -1.470; O -0.536 -1.533 -2.410"}}, {"species": "Co(SiH3)(CO)3", "name": "tricarbonyl(silyl)cobalt", "formula": "C3H3CoO3Si", "spin": "singlet", "spins_tried": ["singlet", "triplet"], "electronic_energies_of_other_low_spins_over_this_one_kJ_per_mol": {"triplet": {"ωB97M-V": 33.3, "PBE0-D3(BJ)": 37.7, "r²SCAN-D4": 78.8, "ωB97M(2)": 238.0}}, "starts_relaxed": {"by the learned potential": 34, "by DFT, until clearly higher": 5}, "in_PBE0-D3(BJ)": {"bonds_to_the_centre": [{"ligand": "SiH3", "count": 1, "distances_Å": {"Co–Si": 2.121}, "bond_order": 0.63, "relaxed_force_constant_N_per_m": 214, "ligand's_intrinsic_charge_e": -0.07}, {"ligand": "CO", "count": 2, "distances_Å": {"Co–C": 1.75}, "bond_order": 0.78, "relaxed_force_constant_N_per_m": 300, "ligand's_intrinsic_charge_e": -0.16}, {"ligand": "CO", "count": 1, "distances_Å": {"Co–C": 1.768}, "bond_order": 0.77, "relaxed_force_constant_N_per_m": 292, "ligand's_intrinsic_charge_e": -0.1}], "angles_degrees": {"C–Co–C": [99, 130], "C–Co–Si": [92, 153]}, "centre's_charge_e": {"intrinsic": 0.49, "Bader": 0.2}, "dipole_moment_D": 1.79, "highest_filled_level_eV": -7.11, "orbital_gap_eV": 4.61, "zero_point_energy_kJ_per_mol": 132.4, "entropy_at_298_K_J_per_mol_K": 407, "strongest_harmonic_infrared_bands_[cm⁻¹,km/mol]": [[982, 111], [1001, 315], [2098, 1367], [2119, 593], [2172, 676]], "atoms_Å": "Co 0.000 0.000 0.000; Si 1.123 -1.662 -0.690; H 1.597 -2.799 0.139; H -0.473 -1.530 -0.676; H 1.656 -1.842 -2.064; C 0.558 -0.239 1.641; O 0.956 -0.336 2.705; C 0.630 1.021 -1.273; O 1.072 1.723 -2.056; C -1.508 0.862 0.332; O -2.483 1.405 0.539"}}, {"species": "CO", "name": "carbon monoxide", "formula": "CO", "smiles": "[C-]#[O+]", "spin": "singlet"}], "notes_on_the_results": {"doubts": ["CCSD(T) is unsure for Co(SiH3)(CO)4, whose T1 diagnostic is 0.048.", "CCSD(T) is unsure for Co(SiH3)(CO)3, whose T1 diagnostic is 0.056."]}, "run_times": ["search over shapes, conformers and spins, with the learned potential OrbMol-v2, 3 runs (2 to 13 atoms): 11 to 123 s each on 4 vCPUs (AMD EPYC, Intel Xeon).", "PBE0-D3(BJ) relaxations and vibrations, in the DFT code, 2 runs (11 to 13 atoms): 848 to 1,072 s each on 8 vCPUs (AMD EPYC).", "single points in four functionals, with PBE0's charges and bond orders, in the DFT code, 3 runs (11 to 13 atoms): 166 to 228 s each on 8 vCPUs (AMD EPYC).", "PBE0-D3(BJ) relaxations and vibrations, in the DFT code (2 atoms): 6 s on 4 vCPUs (AMD EPYC).", "single points in four functionals, with PBE0's charges and bond orders, in the DFT code (2 atoms): 9 s on 4 vCPUs (AMD EPYC).", "CCSD(T) in a triple-zeta basis, and MP2 in a quadruple-zeta one, in the DFT code, 2 runs (11 to 13 atoms): 253 to 862 s each on 16 vCPUs (AMD EPYC).", "CCSD(T) in a triple-zeta basis, and MP2 in a quadruple-zeta one, in the DFT code (2 atoms): 3 s on 4 vCPUs (AMD EPYC).", "PBE0-D3(BJ) single points of the two unrelaxed fragments, in the DFT code (11 atoms): 82 s on 4 vCPUs (AMD EPYC)."]}